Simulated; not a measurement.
{"formula": "MnInF5", "space_group": "C2/c", "property": "magnetic ground state among collinear orders", "method": {"name": "r²SCAN+U (U = 1.7 eV on Mn)", "program": "dft", "known_error": "On oxides and halides with a U in our tests, it told rightly whether a magnet has a net moment or is an antiferromagnet in 158 of 184, missed measured ordered moments by 0.3 μB on average, and gave an order to 10 of 11 that really have none. Its competing phases and elements may have used any of our builds. Put on one zero, their energies agreed within 0.13 meV per atom in nine of ten, but about one magnetic run in fifty ended in another state."}, "notes": ["The moments are spins alone, and a site's is that within a sphere whose radius is about 0.4 of its atom's shortest bond.", "In our tests on five chlorides and bromides, the gap in r²SCAN with a U was up to 1.5 eV too narrow. We have tested no fluoride, whose gap may be several eV too narrow."], "caution": "Some of these results are doubtful; see the notes after them.", "values": {"magnetic_order": "antiferromagnetic", "kind_of_order_is_decided_in_this_method": true, "net_moment_μB_per_formula_unit": 0.0, "site_moments_μB": {"Mn": [4.17, -4.17]}, "list_of_orders": [{"order": "the ground state's order (spins opposed in all of the Mn–Mn pairs at 3.95 Å and all at 5.34 Å)", "energy_meV_per_magnetic_atom": -2.9}, {"order": "spins opposed in all of the Mn–Mn pairs at 3.95 Å and none at 5.34 Å", "energy_meV_per_magnetic_atom": -2.9}, {"order": "spins opposed in all of the Mn–Mn pairs at 3.95 Å and half at 5.34 Å", "energy_meV_per_magnetic_atom": -2.9}, {"order": "spins opposed in half of the Mn–Mn pairs at 3.95 Å and half at 5.34 Å", "energy_meV_per_magnetic_atom": -2.6}, {"order": "parallel spins", "energy_meV_per_magnetic_atom": 0}]}, "structure": {"cell": {"a": 8.978, "b": 6.526, "c": 7.869, "beta": 116.07}, "sites": [["Mn", "4e", 0, 0.472, 0.25], ["In", "4a", 0, 0, 0], ["F", "4e", 0, 0.1211, 0.25], ["F", "8f", 0.0262, 0.3068, 0.9563], ["F", "8f", 0.2498, 0.4532, 0.3602]], "relaxed_in": "r²SCAN+U (U = 1.7 eV on Mn)", "starting_structure": "a calculated one from the Alexandria database"}, "ground_state": {"method": "r²SCAN+U", "program": "dft", "energy_above_hull_meV_per_atom": 39}, "notes_on_the_results": {"notes": ["By their coarse meshes of k-points, the list's energies can be several meV off.", "In a separate calculation of its elastic constants at 0 K, a strain lowered the structure's energy, so it came out mechanically unstable. These values are for it undistorted.", "Spins are opposed in all of the Mn–Mn pairs at 3.95 Å and in all at 5.34 Å. The spins form alternating (001) layers, 3.5 Å apart.", "This is the lowest state found from ten collinear starts. The list's distances and energies, per Mn, are from rougher runs with fewer k-points, on the structure relaxed from parallel spins. With the full k-points, and relaxed only where that promised a gain, this state lies 2.9 meV per Mn below parallel spins. Relaxing this order promised next to no gain, so its structure is the one to which the parallel start relaxed. The list leaves out further states, from −2.4 up."]}}